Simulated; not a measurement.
{"formula": "Ba3SrO4", "space_group": "Pm-3m", "property": "Seebeck coefficient against doping and temperature", "of": {"carriers": "electrons"}, "method": {"name": "Boltzmann equation at a constant relaxation time, on HSE06's bands with spin–orbit coupling, as our own script fitted them to its levels and r²SCAN's", "program": "The DFT code and BoltzTraP2 26.3.1", "known_error": "In our only tests with gaps over 1 eV in r²SCAN, on three oxides and TiCoSb, whose gaps reach 2.2 eV, it fell short of all 14 measured coefficients, typically by a third."}, "notes": ["BoltzTraP2 interpolated the bands from 79 k-points that symmetry leaves distinct, and misses further points near the edges by about 1 meV.", "Each mass is that of one parabolic band with as many electrons and the same conductivity or Seebeck coefficient.", "While one sign of carrier conducts, the coefficient depends on how the relaxation time changes with energy, and not on its length. The second set of values has scattering in proportion to the density of states, which in doped crystals missed measurements by more, nearly always falling short, and sometimes had the wrong sign.", "The highest power factor is sought among the dopings of 10¹⁷ to 10²¹ per cm³ that give the coefficient the carriers' own sign, and leave the Fermi level within 0.5 eV of the gap.", "Doping only moves the Fermi level in the static crystal's bands, which is crude at 10²¹ per cm³. Phonon drag and polarons are left out, and whether the crystal can be so doped or so heated isn't calculated.", "The remaining notes are on the crystal's structure and ground state.", "The gap in r²SCAN is typically 20 to 30% too narrow, by our tests."], "caution": "The crystal's structure or ground state is in some doubt; see the notes after the results.", "structure": {"cell": {"a": 5.462}, "sites": [["Ba", "3c", 0, 0.5, 0.5], ["Sr", "1a", 0, 0, 0], ["O", "1b", 0.5, 0.5, 0.5], ["O", "3d", 0.5, 0, 0]], "relaxed_in": "r²SCAN", "starting_structure": "a calculated one from the Materials Project"}, "values": {"net_doping_per_cm3": [1e+18, 1e+19, 1e+20, 1e+21], "seebeck_coefficient_microvolt_per_K": {"300 K": [-517, -320, -140, -36], "600 K": [-605, -408, -216, -70], "900 K": [-658, -460, -265, -99]}, "seebeck_coefficient_with_scattering_by_density_of_states_microvolt_per_K": {"300 K": [-461, -269, -106, -25], "600 K": [-557, -360, -175, -48], "900 K": [-611, -413, -222, -70]}, "conductivity_over_relaxation_time_1e18_per_ohm_m_s": {"300 K": [0.053, 0.53, 5.4, 54], "600 K": [0.054, 0.54, 5.4, 53], "900 K": [0.054, 0.54, 5.4, 53]}, "fermi_level_above_the_conduction_band_bottom_eV": {"300 K": [-0.08, -0.02, 0.06, 0.31], "600 K": [-0.23, -0.11, 0.03, 0.3], "900 K": [-0.39, -0.21, -0.02, 0.29]}, "conductivity_mass_in_electron_masses": {"300 K": [0.53, 0.53, 0.52, 0.53], "600 K": [0.52, 0.52, 0.52, 0.53], "900 K": [0.52, 0.52, 0.52, 0.53]}, "seebeck_mass_in_electron_masses": {"300 K": [1.2, 1.2, 1.2, 1.2], "600 K": [1.2, 1.2, 1.2, 1.2], "900 K": [1.2, 1.2, 1.2, 1.2]}, "highest_power_factor_over_relaxation_time_1e10_W_per_m_K2_s": {"300 K": 11, "600 K": 30, "900 K": 55}, "doping_at_that_power_factor_per_cm3": {"300 K": 1e+20, "600 K": 3e+20, "900 K": 6e+20}, "seebeck_coefficient_at_that_power_factor_microvolt_per_K": {"300 K": -135, "600 K": -130, "900 K": -132}, "gap_of_these_bands_eV": 3.36}, "ground_state": {"method": "r²SCAN", "program": "dft", "energy_above_hull_meV_per_atom": 36, "magnetic_order": "none"}, "notes_on_the_results": {"notes": ["The bands are r²SCAN's, corrected by a fit to HSE06's own levels at 54 k-points. Near the edges the fit misses a point that is left out of it by about 2 meV, on average.", "The bands have a gap of 3.36 eV, against a gap of 2.41 eV in r²SCAN with spin–orbit coupling.", "Within 0.3 eV of their bottom, the conduction bands have minima at Γ (one valley, shared by 3 bands).", "The remaining notes are on the crystal's structure and ground state.", "Another structure of this formula, one from Alexandria in space group Cmmm, lies 13 meV per atom below the crystal."]}, "run_times": {"this_property": ["r²SCAN+SOC single point with band energies, 4 runs (8 atoms, 54 k-points): from 10 s (bands at 6 k-points) to 15 s (bands at 19 k-points) on 4 vCPUs (AMD EPYC), summing to 51 s.", "r²SCAN+SOC single point with band energies (8 atoms, 54 k-points, bands at 62 k-points): 11 s on 16 vCPUs (AMD EPYC).", "Gaussian-process model of a hybrid's correction to the bands, 3 runs: 1 to 2 s each on 4 vCPUs (AMD EPYC), summing to 5 s.", "HSE06+SOC single point with band energies, 2 runs (8 atoms, 32 k-points, light settings): 42 s (bands at 20 k-points) and 59 s (bands at 28 k-points) on 16 vCPUs (AMD EPYC).", "BoltzTraP2, band interpolation and Boltzmann transport (8 atoms, 15 bands, 79 irreducible k-points): 5 s on 4 vCPUs (AMD EPYC).", "BoltzTraP2, band interpolation and search for valleys (8 atoms, 15 bands, 79 irreducible k-points): 2 s on 4 vCPUs (AMD EPYC).", "Together these used 34 vCPU-minutes."]}}